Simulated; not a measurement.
{"formula": "Mn5CrO12", "space_group": "C2/m", "property": "refractive index and optical absorption", "method": {"name": "r²SCAN+U+rVV10 by independent particles, moved to HSE06's gap, without excitons, local fields, phonons or spin–orbit coupling", "program": "dft", "known_error": "We have no test on magnets, and in our tests on 54 other crystals with direct gaps over 1.2 eV, it missed the refractive index measured below the gap by 3% on average."}, "notes": ["The onsets share the error of HSE06's gap. In our tests on 44 magnetic insulators of 3d metals, HSE06 missed the measured gap, mostly an edge of absorption, by 0.7 eV on average, and was usually too wide.", "Coordinates of k are in the reciprocal axes of the conventional cell.", "The remaining notes are on the crystal's structure and ground state.", "In our tests on oxides, the gap in r²SCAN with a U missed measured ones by 0.5 eV on average, and was about as often too wide as too narrow.", "r²SCAN+U+rVV10 can choose the wrong magnetic order, or give one to a crystal that really has none."], "caution": "Some of these results are doubtful; see the notes after them.", "values": {"refractive_index_at_long_wavelengths": 2.48, "electronic_permittivity": 6.15, "refractive_index_at_589_nm": 2.68, "refractive_index_at_589_nm_by_polarisation": {"perpendicular to the ab plane": 2.27, "along b": 2.86, "along a": 2.86}, "birefringence_at_long_wavelengths": 0.514, "birefringence_at_589_nm": 0.588, "abbe_number": null, "onset_of_direct_absorption_at_1_per_μm_eV": 2.32, "onset_above_band_gap_eV": 0.2, "onset_of_direct_absorption_at_10_per_μm_eV": 2.71, "direct_absorption_at_589_nm_per_μm": 0, "efficiency_of_an_ideal_solar_cell_0.5_μm_thick_by_direct_absorption_percent": 13.9}, "structure": {"cell": {"a": 4.967, "b": 8.604, "c": 8.951, "beta": 100.66}, "sites": [["Mn", "2a", 0, 0, 0], ["Mn", "4g", 0, 0.3333, 0], ["Mn", "4h", 0, 0.1667, 0.5], ["Cr", "2d", 0, 0.5, 0.5], ["O", "4i", 0.1293, 0, 0.3927], ["O", "4i", 0.2977, 0, 0.8927], ["O", "8j", 0.2025, 0.1666, 0.1073], ["O", "8j", 0.1317, 0.3325, 0.3927]], "relaxed_in": "r²SCAN+U+rVV10 (U = 1.7 eV on Mn and 1 eV on Cr)", "starting_structure": "a calculated one from the Alexandria database"}, "ground_state": {"method": "r²SCAN+U+rVV10", "program": "dft", "energy_above_hull_meV_per_atom": 104, "magnetic_order": "ferromagnetic"}, "notes_on_the_results": {"notes": ["Every transition is moved up by 1.47 eV, which makes the least direct gap 2.27 eV, as in HSE06. The band gap in HSE06 is 2.12 eV, and without phonons nothing is absorbed between the two. The calculated cell is nearly 3 copies of a smaller one, whose bands it folds together, so the least direct gap here may be an indirect gap of that smaller cell.", "The transition across r²SCAN+U+rVV10's least direct gap, at the zone-boundary point k = (0, 1, 0.5) in this cell's folded zone, is forbidden or nearly so: its Kane energy 2|p|²/m is under 0.01 eV. The first transition at that point whose mean Kane energy is 1 eV or more lies 2.33 eV higher.", "Some polarisation reaches 1 per μm at 2.30 eV, and at 2.41 eV all of them do, a spread of 0.11 eV. The first polarisation lies along a and the last perpendicular to the ab plane, 89° apart.", "Up to 9 eV, the mean ε₂, smoothed by 0.1 eV, has 5 peaks, of which the lowest in energy and the most prominent are 1.7 at 2.8 eV, 8.5 at 4.8 eV, 9.3 at 5.7 eV and 10 at 6.7 eV.", "The mean index rises by 0.1437 from 656 to 486 nm, for an Abbe number of 11.7, which doesn't count, since the crystal absorbs at or near those wavelengths.", "Sunlight (AM1.5G) offers 12.1 mA/cm² above the band gap of 2.12 eV, of which a film 500 nm thick on a mirror, with no reflection at its front, absorbs 8.3 by direct transitions. With only the radiative loss of a perfect absorber with that gap, a film's efficiency would be 13.9%. That is as uncertain as the absorption near the edge.", "The shift exceeds the gap that it corrects, so the strength of the absorption near the edge is uncertain. Where that absorption is strong, the index is uncertain too, even at long wavelengths. In a magnet one shift for all transitions is crude, and those within an ion's own shell, which colour many such crystals, are missing. Local fields would lower the index and the absorption most for light polarised perpendicular to its layers. In our tests on four layered semiconductors, that index less the one within the layers was 0.2 to 0.6 too high, so a large birefringence may be half the real one, and a small one many times too small or of the wrong sign."]}, "run_times": {"this_property": ["HSE06 single point with band energies (18 atoms, 45 k-points, bands at 9 k-points, spin-polarised): 76 s on 16 vCPUs (AMD EPYC).", "r²SCAN+U+rVV10 single point with independent-particle optics (18 atoms, 256 k-points, 165 bands, k·p interpolation between the k-points, spin-polarised): 85 s on 16 vCPUs (AMD EPYC).", "r²SCAN+U+rVV10 single point with independent-particle optics (18 atoms, 256 k-points, 1 k-point for the optics, 53 empty bands, spin-polarised): 46 s on 16 vCPUs (AMD EPYC).", "Together these used 55 vCPU-minutes."]}}